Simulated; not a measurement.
{"formula": "Cu5Au2Ge", "space_group": "I4/mmm", "property": "plasma frequency and Fermi velocity", "method": {"name": "r²SCAN", "program": "The DFT code and BoltzTraP2 26.3.1", "known_error": "In our tests on 28 metals, its plasma frequencies missed the measured ones by 13% in the median and were mostly too high, most of all in the magnets Fe and FeSn, at 1.7 and 2.6 times the measured."}, "notes": ["BoltzTraP2 interpolated the bands from 1183 irreducible k-points. The sums over the Fermi surface are at 300 K, without spin–orbit coupling. The plasma frequency is Drude's, unscreened. All electrons are taken to have one mean free path λ, which isn't calculated. Correlations that make electrons heavier are left out."], "values": {"plasma_frequency_eV": 7.25, "rms_fermi_velocity_1e5_m_per_s": 9.87, "resistivity_times_mean_free_path_1e-16_ohm_m2": 9.4, "lowest_plasma_frequency_eV": 6.9, "highest_plasma_frequency_eV": 7.41, "resistivity_times_mean_free_path_along_best_axis_1e-16_ohm_m2": 8.89, "resistivity_times_mean_free_path_along_worst_axis_1e-16_ohm_m2": 10.6}, "structure": {"cell": {"a": 4.121, "c": 12.691}, "sites": [["Cu", "2a", 0, 0, 0], ["Cu", "8g", 0, 0.5, 0.1122], ["Au", "4e", 0, 0, 0.2458], ["Ge", "2b", 0, 0, 0.5]], "relaxed_in": "r²SCAN", "starting_structure": "a calculated one from the Alexandria database"}, "ground_state": {"method": "r²SCAN", "program": "dft", "energy_above_hull_meV_per_atom": 39, "magnetic_order": "none"}, "notes_on_the_results": {"notes": ["The plasma frequency is 7.41 eV in the ab plane and 6.90 along c, with a root mean square of 7.25. On their own k-mesh, these sums have 0.28 states per eV and atom at the Fermi level.", "The resistivity times λ is 8.89 × 10⁻¹⁶ Ω m² in the ab plane and 10.6 along c, with a harmonic mean of 9.40."]}, "run_times": {"this_property": ["r²SCAN single point with band energies, 2 runs (8 atoms, 400 k-points): 19 s (bands at 87 k-points) and 25 s (bands at 180 k-points) on 4 vCPUs (AMD EPYC).", "r²SCAN single point with band energies, 6 runs (8 atoms, 400 k-points): from 11 s (bands at 320 k-points) to 15 s (bands at 592 k-points) on 16 vCPUs (AMD EPYC), summing to 81 s.", "BoltzTraP2, band interpolation and Boltzmann transport, 4 runs (8 atoms, 5 bands): from 9 s (525 irreducible k-points) to 22 s (1,183 irreducible k-points) on 4 vCPUs (AMD EPYC), summing to 58 s.", "Together these used 28 vCPU-minutes."]}}